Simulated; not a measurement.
{"formula": "Fe2P", "space_group": "P-62m", "property": "relaxed structure and ground state", "method": {"name": "BEEF-vdW", "program": "VASP 6.6.1", "in_general": "The crystal is relaxed with density functional theory in VASP, a plane-wave PAW code, using BEEF-vdW, a nonlocal van der Waals functional that was trained on molecules, solids and surfaces, with spin. DFT starts from a learned potential's guess (PET-MAD or PET-OMat) where that lies near the starting structure, and from the starting structure too where the guess goes far. A few collinear magnetic orders are tried wherever a moment survives, and the relaxation keeps the starting symmetry unless such an order lowers it. All this is at 0 K, for perfectly ordered crystals, without zero-point energy, spin–orbit coupling or a Hubbard U. VASP gives the energies, forces and stresses, and our own optimiser moves the atoms and the cell, with the stress corrected for the finite cutoff."}, "values": {"volume_Å3_per_atom": 11.18, "density_g_per_cm3": 7.06, "formation_energy_eV_per_atom": -0.402, "band_gap_eV": 0.0, "magnetic_order": "ferromagnetic", "net_spin_moment_μB_per_formula_unit": 3.04, "largest_atomic_spin_moment_μB": 2.29}, "structure": {"cell": {"a": 5.824, "c": 3.425}, "sites": [["Fe", "3f", 0.4097, 0, 0], ["Fe", "3g", 0.7431, 0, 0.5], ["P", "1a", 0, 0, 0], ["P", "2d", "1/3", "2/3", 0.5]], "relaxed_in": "BEEF-vdW", "starting_structure": "a measured one from the Crystallography Open Database", "before_relaxation": {"space_group": "P-62m", "cell": {"a": 5.868, "c": 3.458}, "sites": [["Fe", "3f", 0.404, 0, 0], ["Fe", "3g", 0.745, 0, 0.5], ["P", "1a", 0, 0, 0], ["P", "2d", "1/3", "2/3", 0.5]]}}, "measured": ["Measured at 295 K: a = 5.868 Å and c = 3.458 Å (Fujii et al., Journal of the Physical Society of Japan, 1979; COD 9012615). The relaxed volume is 2.4% smaller. In the measured cell, the relaxed fractional coordinates put every atom within 0.04 Å of its measured place."], "notes_on_the_results": {"notes": ["Relaxed Fe₂P: space group P-62m, 9 atoms in the primitive cell, 11.18 Å³ per atom, 7.06 g/cm³", "Neighbours: Fe1 has 5 P (1 at 2.39 and 4 at 2.46 Å) and 6 Fe (2 at 2.59 and 4 at 2.70 Å). Fe2 has 4 P (2 at 2.20 and 2 at 2.27 Å) and 8 Fe (4 at 2.59 and 4 at 2.70 Å) [FeP₄ tetrahedron, angles 98 to 115°]. P1 has 9 Fe (6 at 2.27 and 3 at 2.39 Å) [PFe₉ tricapped trigonal prism]. P2 has 9 Fe (3 at 2.20 and 6 at 2.46 Å) [PFe₉ tricapped trigonal prism].", "Formation energy: −0.402 eV per atom, from ferromagnetic bcc Fe (space group Im-3m) and black P (space group Cmce; measured enthalpies usually start from red P or else from white P, which lies higher).", "Magnetism: ferromagnetic, with a net moment of 3.04 μB per formula unit (μ₀M = 1.056 T). The moments within atomic spheres, whose radii are about 0.4 of each atom's shortest bond and so grow with it, are Fe1 2.29, Fe2 0.84, P1 −0.05, P2 −0.05 μB.", "This is the lowest state found from 16 collinear starts. On the structure relaxed from parallel spins, rougher runs with fewer k-points give the states these energies in meV per Fe, by the share of pairs that are opposed: parallel, 0; all of Fe1–Fe1 at 3.43 Å and none at 4.13 Å (2.3 μB on only half of the Fe), +45; none of Fe1–Fe2 at 2.59 Å, none of Fe2–Fe2 at 2.59 Å, half of Fe1–Fe2 at 2.70 Å, none of Fe1–Fe1 at 3.43 Å and 2/3 at 4.13 Å (1.0 to 2.2 μB on only 5/6 of the Fe), +67. With each relaxed and with the full k-points, the best other state lies 34 meV per Fe higher. The list leaves out further states, from +75 up.", "Band gap (BEEF-vdW): none, so it is a metal. The density of states at the Fermi level, averaged over about 0.1 eV, is 0.78 per eV per atom. Its spin polarisation is 79%, in favour of the minority spin."]}, "run_times": {"this_calculation": ["VASP, BEEF-vdW single point, 13 runs (9 atoms): from 51 s (96 k-points, spin-polarised, light settings) to 27 min (324 k-points, spin-polarised, light settings) on 16 vCPUs, summing to 59 min.", "VASP, BEEF-vdW single point, 8 runs (18 atoms, spin-polarised): from 3.7 min (294 k-points) to 1.8 h (162 k-points, light settings) on 32 vCPUs, summing to 4.7 h.", "The learned potential PET-OMat, finite-difference Hessian to precondition DFT's relaxation, 5 runs: from 11 s to 18 s (both of those: 9 atoms) on 4 vCPUs, summing to 71 s.", "VASP, BEEF-vdW relaxation, 4 runs (9 atoms, spin-polarised): from 7.6 min (225 k-points, 5 steps) to 2.9 h (225 k-points, 14 steps) on 16 vCPUs, summing to 3.4 h.", "VASP, BEEF-vdW relaxation (18 atoms, 5×5×5 k-mesh, spin-polarised, 5 steps): 17 min on 32 vCPUs (AMD EPYC).", "VASP, BEEF-vdW single point with band energies (9 atoms, 448 k-points, bands at 196 k-points, spin-polarised): 11 min on 16 vCPUs (Intel Xeon).", "Together these used 232 vCPU-hours."]}}